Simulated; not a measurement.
{"formula": "MgTi2O5", "space_group": "Cmcm", "property": "band gap", "method": {"name": "HSE06, without phonons or spin–orbit coupling, but for the values that name the coupling", "program": "dft"}, "notes": ["Coordinates of k are in the reciprocal axes of the conventional cell.", "The remaining notes are on the crystal's structure and ground state.", "A crystal with this formula and space group has been made, but this one began from another, predicted structure, and needn't have the same arrangement of atoms."], "caution": "The crystal's structure or ground state is in some doubt; see the notes after the results.", "structure": {"cell": {"a": 3.702, "b": 9.998, "c": 11.325}, "sites": [["Mg", "4c", 0, 0.1035, 0.25], ["Ti", "8f", 0, 0.2025, 0.5983], ["O", "4c", 0, 0.7002, 0.25], ["O", "8f", 0, 0.0387, 0.6285], ["O", "8f", 0, 0.2383, 0.0773]], "relaxed_in": "r²SCAN", "starting_structure": "a calculated one from the Materials Project"}, "values": {"band_gap_eV": 4.52, "gap_type": "indirect", "valence_top_at": "Γ", "conduction_bottom_at": "zone-boundary point k = (0, 1, 0)", "least_direct_gap_eV": 4.56, "least_direct_gap_at": "Γ", "band_gap_with_spin_orbit_eV": 4.52}, "measured": ["Measured: band gap 3.4 eV (pseudobrookite).", "Measured: band gap 3.6 eV (298 K)."], "ground_state": {"method": "r²SCAN", "program": "dft", "energy_above_hull_meV_per_atom": 105, "band_gap_eV": 3.2, "magnetic_order": "none"}, "notes_on_the_results": {"notes": ["Spin–orbit coupling doesn't change the gap in r²SCAN on this structure, and so is taken not to change HSE06's.", "The remaining notes are on the crystal's structure and ground state.", "The crystal lies 105 meV per atom above another structure of this formula, one from the Materials Project in space group Cmcm too but with its atoms arranged differently."], "on_the_method": {"known_error": "In our tests on 35 oxides of early transition metals to which it gave over 4 eV, HSE06's gap was always wider than the measured one, mostly an edge of absorption, by 1.0 eV on average."}}, "run_times": {"this_property": ["HSE06 single point with band energies (16 atoms, 24 k-points, bands at 5 k-points): 12 s on 16 vCPUs (AMD EPYC).", "r²SCAN+SOC single point with band energies (16 atoms, 48 k-points, with a search for the band edges over many further k-points): 9 s on 16 vCPUs (AMD EPYC).", "Together these used 5.6 vCPU-minutes.", "Of these, the runs added for a study of the band edges with spin–orbit coupling (methods run: r²SCAN+SOC) used 2.4 vCPU-minutes.", "A calculation may also rest on runs that weren't added for it."]}}